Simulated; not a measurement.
{"formula": "VS4Br", "space_group": "C2/c", "property": "relaxed structure and formation energy", "method": {"name": "r²SCAN+rVV10", "program": "dft", "known_error": "On crystals of molecules or chains in our tests, it missed measured formation enthalpies by 0.07 eV per atom and volumes by 3% on average. Its competing phases and elements may have used any of our builds. Put on one zero, their energies agreed within 0.13 meV per atom in nine of ten, but about one magnetic run in fifty ended in another state."}, "notes": ["A learned potential took the relaxation's first steps, and DFT finished it. No distortion of lower symmetry was looked for, except any that an order of spins or orbitals brings, so the crystal may be unstable against one.", "The hull is built from a list of measured and predicted phases of these elements, in the same method. Most of those were relaxed by a learned potential and then loosely by DFT, which in a few left the potential's cell as it was.", "In our tests the cohesive energies of 22 transition metals missed by 0.4 eV per atom on average, and a compound carries its elements' errors in proportion.", "A label such as S1 counts that element's sites, in the structure's order.", "The formation energy is relative to bcc V, orthorhombic S₈ and solid Br₂.", "Our list of phases has no other structure of this formula, so none was compared."], "caution": "Some of these results are doubtful; see the notes after them.", "values": {"formation_energy_eV_per_atom": -0.544, "energy_above_hull_meV_per_atom": 90, "cohesive_energy_eV_per_atom": 3.66, "band_gap_eV": 0.0, "states_at_fermi_level_per_eV_per_atom": 0.05, "unenhanced_sommerfeld_coefficient_mJ_per_K2_per_mol_of_atoms": 0.13, "density_g_per_cm3": 3.21, "volume_Å3_per_atom": 22.36, "magnetic_order": "antiferromagnetic", "kind_of_order_is_decided_in_this_method": true, "net_moment_μB_per_formula_unit": 0.0, "dimensions_of_bonding": 1, "is_polar": false, "nearest_neighbours_Å": {"S–S": 2.05, "V–S": 2.37, "Br–Br": 3.0}, "neighbours": {"V": "8 S (2 at 2.37, 2 at 2.38 and 4 at 2.42 Å) and 2 V at 2.99 Å", "S1": "1 S at 2.05 Å and 2 V at 2.37 and 2.38 Å", "S2": "1 S at 2.05 Å and 2 V at 2.42 Å", "Br": "2 Br at 3.00 Å (171° apart)"}, "lowest_mixture_of_other_formulas": [{"formula": "V4S9Br4", "space_group": "P4/nmm", "share_of_atoms": 0.708, "formation_energy_eV_per_atom": -0.895, "structure_is_from": "the Materials Project"}, {"formula": "S", "share_of_atoms": 0.292}], "energy_above_that_mixture_meV_per_atom": 90}, "structure": {"cell": {"a": 9.241, "b": 10.276, "c": 5.982, "beta": 109.12}, "sites": [["V", "4e", 0, -0.0002, 0.25], ["S", "8f", 0.0432, 0.1757, 0.0225], ["S", "8f", 0.1772, 0.1078, 0.5902], ["Br", "4e", 0, 0.5121, 0.25]], "relaxed_in": "r²SCAN+rVV10", "before_relaxation": {"source": "a calculated one from the Open Quantum Materials Database", "space_group": "C2/c", "cell": {"a": 9.562, "b": 11.127, "c": 5.941, "beta": 108.44}, "sites": [["V", "4e", 0, 0, 0.25], ["S", "8f", 0.0374, 0.1638, 0.0192], ["S", "8f", 0.1738, 0.0978, 0.5885], ["Br", "4e", 0, 0.5072, 0.25]]}}, "notes_on_the_results": {"notes": ["The states at the Fermi level are averaged over about 0.1 eV. Its bands overlap so little that this average may be what gives it most of them, so they and the Sommerfeld coefficient are only rough.", "Through its 8 S, V shares faces with 2 V. That count leaves out Br.", "The strongest bonds, judged by their lengths, form chains, and the shortest contact between those is S–Br at 3.08 Å.", "DFT often gives a metal weak moments that the real one lacks, so this one's may not be real.", "In its magnetic order, a distortion strains the crystal by up to 0.4% and shifts atoms by up to 0.04 Å, which is averaged out in the structure that is given. Before that averaging, V has 8 S at 2.36 to 2.44 Å.", "Any gap is under 0.05 eV, as the valence and conduction bands touch or nearly do.", "Its bands, in r²SCAN+rVV10, touch or overlap only slightly, and that functional can close a real gap."]}, "run_times": {"relaxation_and_ground_state": ["The learned potential PET-OMat, first guess at the structure, which DFT may not use (12 atoms): 10 s on 4 vCPUs (Intel Xeon).", "r²SCAN+rVV10 single point (12 atoms, 36 k-points, spin-polarised): 26 s on 4 vCPUs (Intel Xeon).", "r²SCAN+rVV10 single point, 21 runs: from 5 s (12 atoms, 144 k-points, light settings) to 32 s (24 atoms, 72 k-points, spin-polarised, light settings) on 16 vCPUs (Intel Xeon), summing to 6.2 min.", "r²SCAN+rVV10 relaxation, 9 runs: from 20 s (12 atoms, 324 k-points, 5 steps) to 96 s (24 atoms, 168 k-points, spin-polarised, 2 steps) on 16 vCPUs (Intel Xeon), summing to 7.2 min.", "r²SCAN+rVV10 single point with band energies, 3 runs (24 atoms, 168 k-points, spin-polarised): from 76 s (bands at 46 k-points) to 2.2 min (bands at 53 k-points) on 16 vCPUs (Intel Xeon), summing to 5.2 min.", "Together these used 5.0 vCPU-hours."]}}